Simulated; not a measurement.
{"formula": "LiBaCeO3", "space_group": "Cmcm", "property": "band gap", "method": {"name": "HSE06, without phonons or spin–orbit coupling", "program": "dft", "known_error": "We have no test on such magnets, and in our tests on 44 magnetic insulators of 3d metals HSE06 missed the measured gap by 0.7 eV on average."}, "notes": ["Whether the gap is direct is judged in the zone of the magnetic cell, which is twice as large as the crystal's primitive cell and folds its bands.", "The remaining notes are on the crystal's structure and ground state.", "r²SCAN+U can choose the wrong magnetic order, or give one to a crystal that really has none."], "values": {"band_gap_eV": 1.9, "gap_type": "indirect, but nearly direct", "least_direct_gap_eV": 1.92, "sizes_of_the_largest_moments_within_atomic_spheres_μB": {"Ce": 0.93}}, "structure": {"cell": {"a": 3.621, "b": 11.587, "c": 9.184}, "sites": [["Li", "4c", 0, 0.4703, 0.25], ["Ba", "4c", 0, 0.745, 0.25], ["Ce", "4a", 0, 0, 0], ["O", "4c", 0, 0.0636, 0.25], ["O", "8f", 0, 0.3789, 0.079]], "relaxed_in": "r²SCAN+U (U = 1 eV on Ce)", "starting_structure": "a calculated one from the Alexandria database"}, "ground_state": {"method": "r²SCAN+U", "program": "dft", "energy_above_hull_meV_per_atom": 18, "band_gap_eV": 0.53, "magnetic_order": "antiferromagnetic"}, "run_times": {"this_property": ["HSE06 single point with band energies (24 atoms, 24 k-points, bands at 4 k-points, spin-polarised): 12 min on 16 vCPUs (AMD EPYC)."]}}